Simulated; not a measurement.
{"property": "energy of a planar fault", "host": "Os", "host_structure": "hcp", "fault": "I1 stacking fault on (0 0 0 1)", "condition": "−2% of biaxial strain", "series": ["The I1 stacking fault on (0 0 0 1) in hcp Os, by biaxial strain"], "definition": "The energy is the excess over the perfect crystal, for each unit of the fault's area. The strain lies in the fault's plane, and the crystal is free along the normal.", "method": "r²SCAN, with plane waves and PAW, in a periodic cell of 11 atoms with no vacuum, and one fault in its 24 Å. The stacking defines the structure, so none was searched for. The atoms and the cell relaxed along the normal, keeping the threefold symmetry. The plane waves faded out smoothly about a cutoff of 540 eV, with Gaussian smearing of 0.2 eV, and energies are taken to zero width. It was relaxed on 23×23×3 (generalised) k-points, and its energy is on 41×41×5 (generalised). The DFT code's search for lower electronic states ran on each final structure, and included magnetic ones. PBEsol, RPBE and LDA repeated it as single points on r²SCAN's structures, at 330, 330 and 330 eV. The structures were scaled by 0.997 for PBEsol, 1.010 for RPBE and 0.992 for LDA, which brings the pure host to that functional's own volume. There is no spin–orbit coupling, and no vibration or temperature. Neighbours are listed out to 3.26 Å, or to 1.22 times the nearest one's distance if that is more.", "known_errors": "Against measured intrinsic faults in eight fcc metals, three of them from compilations, the median error was 7% (11 mJ/m²) in r²SCAN, 9% in PBEsol and 21% in RPBE. Other stackings weren't checked, nor any hcp metal but Co. Cells half as long again moved 14 faults' energies by 1.2 mJ/m² (0.5%) on average, and at most by 9 (2.5%). A metal's expansion is an estimate, corrected by the finer mesh's stress and a guessed stiffness, and can differ by 0.05 Å from its relaxed structure's. The effect of strain or of carriers hasn't been checked against measurements.", "fault_energy_mJ_per_m2": {"r2SCAN": 382, "PBEsol": 367, "RPBE": 339, "LDA": 374}, "agreement": "The methods agree on the sign. They span 43, or 12% of their mean size.", "at_the_fault_r2SCAN": {"energy_for_each_cell_of_the_plane_meV": 148.7, "area_of_that_cell_ang2": 6.24, "on_the_coarser_mesh_mJ_per_m2": 385, "expansion_along_the_normal_ang": 0.03, "layers_by_cubic_or_hexagonal_stacking": "hhhhhchhhhh", "nearest_inequivalent_atoms": [{"element": "Os", "height_ang": -4.37, "stacking": "hexagonal", "neighbours_ang": "3 Os at 2.656, 3 Os at 2.677, 6 Os at 2.683", "bader_charge_e": 0.01}, {"element": "Os", "height_ang": -2.22, "stacking": "hexagonal", "neighbours_ang": "3 Os at 2.656, 6 Os at 2.683, 3 Os at 2.704", "bader_charge_e": 0.0}, {"element": "Os", "height_ang": 0.0, "stacking": "cubic", "neighbours_ang": "6 Os at 2.683, 6 Os at 2.704", "bader_charge_e": -0.01}]}, "perfect_crystal_r2SCAN": {"space_group": "P6_3/mmc (194)", "unstrained_cell_to_which_the_indices_refer": {"a_ang": 2.738, "b_ang": 2.738, "c_ang": 4.318, "alpha": 90.0, "beta": 90.0, "gamma": 120.0}, "bulk_modulus_at_fixed_shape_and_sites_GPa": 427, "stress_xx_yy_zz_GPa_tension_positive": [-20.3, -20.3, 0.0], "atoms": [{"element": "Os", "neighbours_ang": "6 Os at 2.676, 6 Os at 2.683", "bader_charge_e": 0.0}]}, "structure_r2SCAN": {"space_group": "R-3m (166)", "cell_ang": [[2.683, 0.0, 0.0], [1.342, 2.324, 0.0], [-1.342, 0.775, 24.032]], "atoms_ang": ["Os 0.000 0.000 -0.019", "Os 1.342 0.775 2.159", "Os 1.342 2.324 4.350", "Os 1.342 0.775 6.533", "Os 1.342 2.324 8.691", "Os 1.342 0.775 10.908", "Os 0.000 1.549 13.124", "Os 1.342 0.775 15.282", "Os 0.000 1.549 17.466", "Os 1.342 0.775 19.656", "Os 0.000 1.549 21.834"]}, "run_times": ["r²SCAN relaxation of the perfect crystal, in the DFT code (2 atoms): 24 s on 8 vCPUs (AMD EPYC).", "r²SCAN relaxation of a fault, with single points of it and of the perfect crystal, in the DFT code (11 atoms): 683 s on 16 vCPUs (AMD EPYC 9755).", "PBEsol search for the perfect crystal's volume, in the DFT code (2 atoms): 12 s on 8 vCPUs (AMD EPYC).", "PBEsol single points on r²SCAN's structures, in the DFT code (11 atoms): 109 s on 16 vCPUs (Intel Xeon).", "RPBE search for the perfect crystal's volume, in the DFT code (2 atoms): 15 s on 8 vCPUs (AMD EPYC).", "RPBE single points on r²SCAN's structures, in the DFT code (11 atoms): 189 s on 16 vCPUs (Intel Xeon).", "LDA search for the perfect crystal's volume, in the DFT code (2 atoms): 12 s on 8 vCPUs (AMD EPYC).", "LDA single points on r²SCAN's structures, in the DFT code (11 atoms): 151 s on 16 vCPUs (AMD EPYC 9755)."]}